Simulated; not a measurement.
{"formula": "LaVO4", "space_group": "P2_1/c", "property": "relaxed structure and ground state", "method": {"name": "LDA", "program": "dft", "in_general": "The crystal is relaxed with density functional theory in a plane-wave PAW code, using LDA, the local density approximation, with spin. DFT starts from a learned potential's guess (PET-MAD or PET-OMat) where that lies near the starting structure, and from the starting structure too where the guess goes far. A few collinear magnetic orders are tried wherever a moment survives, and the relaxation keeps the starting symmetry unless such an order lowers it. All this is at 0 K, for perfectly ordered crystals, without zero-point energy, spin–orbit coupling, a Hubbard U or long-range dispersion forces.", "caveats": ["Its PAW files were made for PBE, and in tests two programs' LDA formation energies typically differed by 0.01 eV per atom, and by 0.02 in oxides."]}, "values": {"volume_Å3_per_atom": 13.19, "density_g_per_cm3": 5.33, "formation_energy_eV_per_atom": -3.314, "band_gap_eV": 3.57, "least_direct_gap_eV": 3.67, "magnetic_order": "none"}, "structure": {"cell": {"a": 6.598, "b": 7.172, "c": 8.231, "beta": 125.64}, "sites": [["La", "4e", 0.1719, 0.1572, 0.2768], ["V", "4e", 0.3148, 0.6665, 0.1993], ["O", "4e", 0.1067, 0.6549, 0.6133], ["O", "4e", 0.1836, 0.0023, 0.7571], ["O", "4e", 0.3422, 0.6074, 0.015], ["O", "4e", 0.3864, 0.224, 0.1177]], "relaxed_in": "LDA", "starting_structure": "a measured one from the Crystallography Open Database", "before_relaxation": {"space_group": "P2_1/c", "cell": {"a": 6.725, "b": 7.283, "c": 8.399, "beta": 125.8}, "sites": [["La", "4e", 0.1726, 0.1572, 0.2762], ["V", "4e", 0.3143, 0.6648, 0.1992], ["O", "4e", 0.1102, 0.6564, 0.6143], ["O", "4e", 0.1829, 0.0021, 0.7554], ["O", "4e", 0.3413, 0.605, 0.0171], ["O", "4e", 0.3902, 0.2205, 0.1179]]}}, "measured": ["Measured at an unlisted temperature: a = 6.725 Å, b = 7.283 Å, c = 8.399 Å and β = 125.80° (Journal of Applied Crystallography, 2010; COD 2300278). The relaxed volume is 5.1% smaller. In the measured cell, the relaxed fractional coordinates put every atom within 0.04 Å of its measured place."], "notes_on_the_results": {"notes": ["Relaxed LaVO₄: space group P2_1/c, 24 atoms in the primitive cell, 13.19 Å³ per atom, 5.33 g/cm³", "Neighbours: La has 9 O at 2.44 to 2.82 Å [1 more O at 3.26 Å]. V has 4 O at 1.68 to 1.71 Å [VO₄ tetrahedron, angles 100 to 116°]. O1 has 1 V at 1.70 Å and 3 La (1 at 2.52, 1 at 2.61 and 1 at 2.82 Å). O2 has 1 V at 1.71 Å and 2 La at 2.45 and 2.47 Å. O3 has 1 V at 1.68 Å and 2 La at 2.48 and 2.63 Å. O4 has 1 V at 1.69 Å and 2 La at 2.44 and 2.47 Å. The shortest La–V distance is 3.28 Å.", "Formation energy: −3.314 eV per atom, from double hcp La (space group P6_3/mmc), bcc V (space group Im-3m) and O₂ molecules.", "Magnetism: no moments survive from a start with parallel spins.", "Band gap (LDA): 3.57 eV, indirect, from the zone-boundary point k = (0.5, 0, 0) to a point near k = (0.38, 0.37, 0.07). The least direct gap is 3.67 eV, at a point near k = (0.3, 0.16, 0.18). Here k is in the reciprocal axes of the conventional cell."]}, "run_times": {"this_calculation": ["The learned potential PET-OMat, first guess at the structure, which DFT may not use (24 atoms): 13 s on 4 vCPUs (AMD EPYC).", "LDA single point, 2 runs (24 atoms): 21 s (36 k-points, spin-polarised) and 23 s (126 k-points) on 4 vCPUs (AMD EPYC).", "LDA relaxation (24 atoms, 36 k-points, 6 steps): 6 s on 16 vCPUs (AMD EPYC).", "LDA single point with band energies, 2 runs (24 atoms, 36 k-points): 7 s (bands at 55 k-points) and 28 s (bands at 90 k-points) on 16 vCPUs (AMD EPYC).", "LDA single point with band energies (24 atoms, 36 k-points, bands at 15 k-points): 13 s on 4 vCPUs (AMD EPYC).", "Together these used 16 vCPU-minutes."]}}